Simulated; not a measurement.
{"formula": "RaSnTeO6", "space_group": "P312", "property": "relaxed structure and formation energy", "method": {"name": "r²SCAN", "program": "our DFT code", "known_error": "On oxides and halides in our tests, it missed measured formation enthalpies by 0.07 eV per atom and volumes by 1% on average."}, "notes": ["A learned potential took the relaxation's first steps, and DFT finished it. No distortion of lower symmetry was looked for, except any that an order of spins or orbitals brings, so the crystal may be unstable against one.", "The values with spin–orbit coupling rest on a further run, with no atom moved. All the others leave it out. In our tests on six compounds, our DFT code and VASP differed by 0.01 eV per atom on average in the coupling's effect on the formation energy.", "The hull is built from a list of measured and predicted phases of these elements, in the same method. Most of those were relaxed by a learned potential and then loosely by DFT, which in a few left the potential's cell as it was.", "The formation energy is relative to bcc Ra, grey Sn, trigonal Te and O₂ molecules.", "Our list of phases has no other structure of this formula, so none was compared.", "Nearly all the compounds of Ra from which the hull is built are copies of like elements' compounds, so a missing competing phase is likelier than usual.", "Radium has no stable isotope, so this crystal is radioactive.", "The gap in r²SCAN is typically 20 to 30% too narrow, by our tests."], "values": {"formation_energy_eV_per_atom": -1.924, "energy_above_hull_meV_per_atom": 0, "cohesive_energy_eV_per_atom": 4.6, "band_gap_eV": 3.31, "gap_is_direct": false, "least_direct_gap_eV": 3.4, "density_g_per_cm3": 6.34, "volume_Å3_per_atom": 16.53, "magnetic_order": "none", "formation_energy_with_spin_orbit_eV_per_atom": -1.913, "band_gap_with_spin_orbit_eV": 3.25, "least_direct_gap_with_spin_orbit_eV": 3.35, "dimensions_of_bonding": 3, "is_polar": false, "nearest_neighbours_Å": {"Te–O": 1.94, "Sn–O": 2.07, "Ra–O": 2.79}, "neighbours": {"Ra": "6 O at 2.79 Å [RaO₆ octahedron, angles 80 to 102°]", "Sn": "6 O at 2.07 Å [SnO₆ octahedron, angles 76 to 99°]", "Te": "6 O at 1.94 Å [TeO₆ octahedron, angles 82 to 99°]", "O": "1 Te at 1.94 Å, 1 Sn at 2.07 Å (Te–O–Sn 101°) and 1 Ra at 2.79 Å"}, "lowest_mixture_of_other_formulas": [{"formula": "RaTeO4", "space_group": "Pbcn", "share_of_atoms": 0.667, "formation_energy_eV_per_atom": -1.898, "structure_is_by_analogy": true}, {"formula": "SnO2", "space_group": "P4_2/mnm", "share_of_atoms": 0.333, "formation_energy_eV_per_atom": -1.869, "structure_is_from": "the Materials Project"}], "energy_above_that_mixture_meV_per_atom": -35}, "structure": {"cell": {"a": 5.367, "c": 5.964}, "sites": [["Ra", "1a", 0, 0, 0], ["Sn", "1d", "1/3", "2/3", 0.5], ["Te", "1f", "2/3", "1/3", 0.5], ["O", "6l", 0.3955, 0.0183, 0.6876]], "relaxed_in": "r²SCAN", "before_relaxation": {"source": "a guess, made by putting other elements into another crystal's structure, with its cell estimated from like compounds, by learned potentials and a fit to DFT's volumes", "space_group": "P312", "cell": {"a": 5.435, "c": 5.821}, "sites": [["Ra", "1a", 0, 0, 0], ["Sn", "1d", "1/3", "2/3", 0.5], ["Te", "1f", "2/3", "1/3", 0.5], ["O", "6l", 0.3968, 0.0167, 0.6931]]}}, "notes_on_the_results": {"notes": ["Through its 6 O, Ra shares corners with 6 Sn and 6 Te. Through its 6 O, Sn shares edges with 3 Te, and corners with 6 Ra. Through its 6 O, Te shares edges with 3 Sn, and corners with 6 Ra.", "The relaxed crystal is itself among the listed phases, one built by analogy with a form of BaSnTeO₆.", "No moments survive from a start with parallel spins.", "The band gap is indirect, from a point near k = (0.13, 0.13, 0.09) to Γ. The least direct gap lies at Γ. Here k is in the reciprocal axes of the conventional cell."]}, "run_times": {"relaxation_and_ground_state": ["The learned potential PET-MAD, first guess at the structure, which DFT may not use (9 atoms): 12 s on 4 vCPUs (AMD EPYC).", "Our DFT code, r²SCAN single point, 3 runs (9 atoms): from 8 s (4×4×4 k-mesh) to 28 s (81 k-points, spin-polarised) on 4 vCPUs (Intel Xeon), summing to 63 s.", "Our DFT code, r²SCAN relaxation (9 atoms, 81 k-points, 7 steps): 71 s on 4 vCPUs (Intel Xeon).", "Our DFT code, r²SCAN single point with band energies, 2 runs (9 atoms, 81 k-points): 13 s (bands at 15 k-points) and 33 s (bands at 67 k-points) on 4 vCPUs (Intel Xeon).", "Our DFT code, r²SCAN+SOC single point with band energies (9 atoms, 4×4×4 k-mesh, bands at 11 k-points): 60 s on 4 vCPUs (Intel Xeon).", "Together these used 17 vCPU-minutes."]}}